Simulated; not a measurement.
{"formula": "SnW3(PO4)6", "space_group": "P1", "property": "magnetic ordering temperature, exchange couplings and magnons", "method": {"name": "r²SCAN+U (U = 3 eV on W) fit to collinear orders' energies, with a classical Monte Carlo", "program": "The DFT code and UppASD 6.0.2", "known_error": "On oxides and fluorides with a U it was mostly too low, and came within a quarter of the measured ordering temperature for 7 of 9 in our first test but only 1 of 11 in a second, where it gave 0.1 to 2 times the measured one, and it was far too high for a ferromagnetic iodide."}, "notes": ["The couplings are from the energies of collinear orders, with the relaxed crystal held. 27 runs were made, in cells of up to 68 atoms. The k-meshes have 12 to 27 points.", "The Curie–Weiss temperature is much rougher than an ordering temperature, and can have the wrong sign where couplings compete.", "A coupling's neighbours are the number of such pairs that an atom of its first site has, on average.", "With a U the couplings and magnons may still be too strong. Classical spins order too low, which can hide that in the temperature.", "An element's sites are numbered as they come in the structure.", "The values leave out spin–orbit coupling.", "The remaining notes are on the crystal's structure and ground state.", "The gap in r²SCAN+U may be too narrow, but a U on Mo or W can also open a gap in a crystal that is really a metal.", "The magnetic orders were compared without spin–orbit coupling, which is strong on W, and can change which is lowest.", "r²SCAN+U can choose the wrong magnetic order, or give one to a crystal that really has none.", "With a U, an order of the d orbitals can distort a crystal far more than it really does."], "caution": "Some of these results are doubtful; see the notes after them.", "structure": {"cell": {"a": 8.566, "b": 8.582, "c": 8.921, "alpha": 118.7, "beta": 90.19, "gamma": 119.73}, "sites": [["Sn", "1a", 0, 0, 0], ["W", "1a", 0.2922, 0.5876, 0.8714], ["W", "1a", 0.5013, 0.9992, 0.5053], ["W", "1a", 0.7828, 0.5795, 0.3591], ["P", "1a", 0.1051, 0.7911, 0.1826], ["P", "1a", 0.1808, 0.7939, 0.686], ["P", "1a", 0.3916, 0.5062, 0.1889], ["P", "1a", 0.6162, 0.508, 0.6873], ["P", "1a", 0.6749, 0.0721, 0.1796], ["P", "1a", 0.8945, 0.0743, 0.6809], ["O", "1a", 0.0192, 0.6751, 0.5205], ["O", "1a", 0.0891, 0.274, 0.7309], ["O", "1a", 0.1206, 0.968, 0.1692], ["O", "1a", 0.1419, 0.6496, 0.0135], ["O", "1a", 0.1767, 0.9601, 0.8554], ["O", "1a", 0.1854, 0.6267, 0.7033], ["O", "1a", 0.1948, 0.3221, 0.153], ["O", "1a", 0.2626, 0.8986, 0.3502], ["O", "1a", 0.3688, 0.9243, 0.6551], ["O", "1a", 0.3964, 0.5583, 0.0464], ["O", "1a", 0.4482, 0.7078, 0.3734], ["O", "1a", 0.4565, 0.5422, 0.7436], ["O", "1a", 0.4941, 0.9029, 0.016], ["O", "1a", 0.542, 0.4613, 0.1926], ["O", "1a", 0.5501, 0.2879, 0.6485], ["O", "1a", 0.6265, 0.0624, 0.3448], ["O", "1a", 0.6277, 0.5121, 0.5212], ["O", "1a", 0.739, 0.2902, 0.2188], ["O", "1a", 0.7453, 0.1202, 0.6626], ["O", "1a", 0.7992, 0.6759, 0.845], ["O", "1a", 0.8282, 0.0309, 0.1515], ["O", "1a", 0.8614, 0.8857, 0.4995], ["O", "1a", 0.8774, 0.029, 0.8277], ["O", "1a", 0.9148, 0.6399, 0.183]], "relaxed_in": "r²SCAN+U (U = 3 eV on W)", "starting_structure": "a calculated one from the Materials Project"}, "values": {"curie_temperature_K": 18, "mean_field_temperature_K": 29, "curie_weiss_temperature_K": 23, "model_keeps_the_order": true, "magnon_bandwidth_meV": 24, "spin_wave_stiffness_meV_Å2": 42, "exchange_stiffness_pJ_per_m": 0.14, "mean_spins_with_what_they_induce_μB": {"W3": 2.0, "W2": 1.0, "W1": 1.0}, "chief_couplings": [{"pair": "W2–W1", "distance_Å": 4.7, "neighbours": 1, "J_meV": 2.53}, {"pair": "W2–W1", "distance_Å": 5.59, "neighbours": 1, "J_meV": 0.38}, {"pair": "W2–W1", "distance_Å": 5.67, "neighbours": 1, "J_meV": 0.27}, {"pair": "W2–W1", "distance_Å": 5.71, "neighbours": 1, "J_meV": 0.45}, {"pair": "W3–W2", "distance_Å": 4.96, "neighbours": 1, "J_meV": 1.07}, {"pair": "W3–W2", "distance_Å": 5.1, "neighbours": 1, "J_meV": 1.92}, {"pair": "W3–W2", "distance_Å": 5.16, "neighbours": 1, "J_meV": 2.09}, {"pair": "W3–W1", "distance_Å": 6.09, "neighbours": 1, "J_meV": 0.48}, {"pair": "W3–W1", "distance_Å": 6.15, "neighbours": 1, "J_meV": 0.3}, {"pair": "W3–W1", "distance_Å": 6.17, "neighbours": 1, "J_meV": 0.72}, {"pair": "W3–W1", "distance_Å": 6.22, "neighbours": 1, "J_meV": 0.51}, {"pair": "W3–W1", "distance_Å": 6.26, "neighbours": 1, "J_meV": 0.39}, {"pair": "W3–W1", "distance_Å": 6.26, "neighbours": 1, "J_meV": -0.24}]}, "ground_state": {"method": "r²SCAN+U", "program": "dft", "energy_above_hull_meV_per_atom": 5, "magnetic_order": "ferromagnetic"}, "notes_on_the_results": {"notes": ["They are fitted to E = −Σ J e·e over pairs of unit vectors, so a positive J favours parallel spins. There are 16 couplings, out to 8.6 Å, which take in those of longer bonds. Of the couplings, 3 are too small to tell from none, and taken as none. The fit has no separate term for one bond within that reach, at 8.57 Å, so its coupling is either missing or taken in by others. The fit misses the energies by 0.02 meV per spin, where those energies span 5.8 meV per spin.", "All of one atom's couplings add up to: W3 +7.24, W2 +8.71, W1 +5.78 meV.", "In the model this order is stable against every small turn, so no spiral, canting or other order lies lower.", "The magnons are from linear spin-wave theory without anisotropy. Their stiffness is the geometric mean of three principal values that run from 28 to 61 meV Å².", "With the same couplings, quantum spins that all had one S would have mean-field and Curie–Weiss temperatures (S + 1)/S times as large as these classical ones. But the model's moments differ in size, and if the real spins do too, no such factor holds.", "The remaining notes are on the crystal's structure and ground state.", "The crystal's relaxation began in space group R3 with 34 atoms in the primitive cell, and didn't keep that symmetry."]}, "run_times": {"this_property": ["r²SCAN+U single point, 27 runs (spin-polarised): from 20 s (34 atoms, 3×3×3 k-mesh) to 56 s (68 atoms, 12 k-points) on 16 vCPUs (AMD EPYC), summing to 19 min.", "UppASD, classical Heisenberg Monte Carlo temperature scan with the model's ground state and spin waves (3 spins and 13 couplings per cell, supercells of some thousands of spins): 21 s on 16 vCPUs (AMD EPYC).", "Together these used 5.1 vCPU-hours."]}}